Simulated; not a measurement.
{"formula": "Y2Ag3SbSe6", "space_group": "C2/m", "property": "Mössbauer parameters", "of": {"nucleus": "121Sb"}, "method": {"name": "r²SCAN", "program": "dft", "known_error": "In our tests its isomer shifts missed 16 measured ones by 0.5 mm/s on average, and its quadrupole couplings missed 83 measured ones of various elements, three of them Sb's, by 10% in the median."}, "notes": ["The parameters are for atoms at rest. Velocities are for the γ ray of 37.13 keV. The coupling is eQVzz, for the ground level's tabulated quadrupole moment Q of −543 mb (Stone, IAEA, INDC(NDS)-0833, 2021).", "The isomer shift is against InSb, from the density at the nucleus by a straight line that is fitted to the measured shifts of 16 sites. In our tests that line put InSb itself at +0.47 mm/s, and not at zero. How well it ranks similar crystals hasn't been tested.", "Spin–orbit coupling is left out, which can move the gradients at and beside Sb. In our tests it moved some heavy elements' by next to nothing, and Bi's in Bi₂Se₃ by over half.", "The remaining notes are on the crystal's structure and ground state.", "r²SCAN puts Cu's and Ag's filled d levels too high, so such a compound's gap is typically 0.6 to 1.1 eV too narrow, and can close."], "values": {"sites": {"Sb": {"isomer_shift_mm_per_s": -7.71, "quadrupole_coupling_mm_per_s": -1.08, "Vzz_1e21_V_per_m2": 2.47, "asymmetry": 0.77, "Vzz_axis": "at 35° to its shortest bond (to Se)"}}}, "structure": {"cell": {"a": 17.581, "b": 4.138, "c": 8.072, "beta": 100.73}, "sites": [["Ag", "2a", 0, 0, 0], ["Ag", "4i", 0.3306, 0, 0.6769], ["Y", "4i", 0.333, 0, 0.1722], ["Sb", "2c", 0, 0, 0.5], ["Se", "4i", 0.1659, 0, 0.5803], ["Se", "4i", 0.1667, 0, 0.0757], ["Se", "4i", 0.5, 0, 0.2495]], "relaxed_in": "r²SCAN", "starting_structure": "a calculated one from the Alexandria database"}, "ground_state": {"method": "r²SCAN", "program": "dft", "energy_above_hull_meV_per_atom": 39, "magnetic_order": "none"}, "notes_on_the_results": {"notes": ["By Löwdin's projections, Sb's valence shell holds 1.94 s and 2.40 p electrons, of which the p orbital along the axis of Vzz holds 0.78 electrons, and the two across it 0.81 each on average. These counts move charge from anions to cations, so they compare only between sites with like neighbours, and to about 0.03 electron. In our tests an imbalance of under 0.2 electron followed the gradient poorly. In a few test crystals an s electron was worth about −19 mm/s of shift, and a p electron +1."]}, "run_times": {"this_property": ["r²SCAN single point with electric field gradients (12 atoms, 162 k-points): 30 s on 4 vCPUs (AMD EPYC).", "r²SCAN single point (12 atoms, 162 k-points): 41 s on 4 vCPUs (AMD EPYC).", "Together these used 4.7 vCPU-minutes."]}}